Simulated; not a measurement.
{"formula": "Sr6Co(CN2)2N3", "space_group": "P2_12_12", "property": "band gap and magnetic moments under pressure", "method": {"name": "r²SCAN, from cells of slightly less and more volume with the shape and atoms relaxed, at 0 K", "program": "dft", "known_error": "In our tests of r²SCAN on nine mostly stiff crystals without moments, the gap's dE/d ln V was on average 1.0 eV from the measured one and its dE/dP 7 meV per GPa, though a soft crystal's error per GPa can be many times that, and those tests say nothing of a magnet's slopes."}, "notes": ["The remaining notes are on the crystal's structure and ground state.", "r²SCAN can choose the wrong magnetic order, or give one to a crystal that really has none."], "caution": "The crystal's structure or ground state is in some doubt; see the notes after the results.", "structure": {"cell": {"a": 9.853, "b": 14.619, "c": 3.856}, "sites": [["Sr", "4c", 0.0723, 0.3897, 0.4384], ["Sr", "4c", 0.0936, 0.8377, 0.9936], ["Sr", "4c", 0.2453, 0.559, 0.9385], ["Co", "2a", 0, 0, 0.5223], ["C", "4c", 0.2294, 0.2213, 0.6864], ["N", "2b", 0, 0.5, 0.9333], ["N", "4c", 0.136, 0.2498, 0.8688], ["N", "4c", 0.1659, 0.947, 0.5259], ["N", "4c", 0.1687, 0.694, 0.4675]], "relaxed_in": "r²SCAN", "starting_structure": "a calculated one from the Materials Project"}, "values": {"gap_slope_with_pressure_meV_per_GPa": -24.0, "gap_slope_with_log_volume_eV": 1.5, "least_direct_gap_slope_with_log_volume_eV": 1.5, "log_moment_slope_with_log_volume": 0.05, "hydrostatic_bulk_modulus_GPa": 62.6}, "ground_state": {"method": "r²SCAN", "program": "dft", "energy_above_hull_meV_per_atom": 0, "band_gap_eV": 1.02, "magnetic_order": "antiferromagnetic"}, "notes_on_the_results": {"notes": ["With 2% less and more volume (steps of 0.02 in ln V), and the shape and atoms relaxed, in the same magnetic order, the pressure changes by +1.31 and −1.19 GPa, which is a bulk modulus of 62.6 GPa. Each 1% of volume changes a by 0.26%, b by 0.38% and c by 0.37%.", "The r²SCAN gap changes by −29 meV when squeezed and by +31 meV when stretched, so dE/d ln V is 1.50 eV and dE/dP is −24.0 meV per GPa.", "The gap stays direct, so the least direct gap has nearly the same slope.", "The integral of the spin density's size, which is 0.16 μB per atom, changes by −0.12% when squeezed and by +0.09% when stretched, so d ln m/d ln V is 0.05.", "The remaining notes are on the crystal's structure and ground state.", "Without a U, the gap in r²SCAN of a compound with moments on an open d shell can be several times too narrow."]}, "run_times": {"this_property": ["r²SCAN relaxation in a fixed cell, 6 runs (64 atoms, 36 k-points, spin-polarised): from 2.3 min (3 steps) to 7.7 min (4 steps) on 16 vCPUs (AMD EPYC), summing to 26 min.", "r²SCAN single point with band energies, 3 runs (64 atoms, 36 k-points, bands at 18 k-points, spin-polarised): 2.0 to 2.3 min each on 16 vCPUs (AMD EPYC), summing to 6.5 min.", "Together these used 8.6 vCPU-hours."]}}